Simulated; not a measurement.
{"fragment": "CpH", "formula": "C5H6", "abbreviations": {"CpH": "cyclopentadiene, C5H6"}, "face": "CoAl(110)", "about": "Part of a network of reactions for the thermal atomic layer deposition of CoAl on itself. The slab was cut from the crystal at rev-vdW-DF2's lattice (a = 2.839 Å), and is 6.2 Å thick, with its lowest 50% of atoms held and Al and Co outermost. It's the face that NiAl and RhAl have lowest in rev-vdW-DF2, and its surface energy is 5% above that of CoAl's own lowest, (210), at the middle of the film's range of chemical potentials. In rev-vdW-DF2's tests of this slab with Cl, CO and an adatom, a finer k-mesh than the energies' moved an energy of adsorption by up to 0.02 eV (0.8%), a wider cell (where the site was the same) by 0.006 eV (0.3%), and more held layers by 0.04 eV (1.9%), where the percentages are of those energies' mean size. The clean slab has no moment in rev-vdW-DF2, but r²SCAN+rVV10 has a magnetic state that is 41 meV an atom lower, which isn't used.", "method": "Plane-wave PAW DFT. rev-vdW-DF2 made the structures and vibrations, from starts that learned potentials proposed, and r²SCAN+rVV10, optB88-vdW and RPBE are single points on those structures. optB88-vdW is close kin to rev-vdW-DF2, so their agreement shows little, and RPBE has no dispersion, so it binds large fragments too weakly. A star marks what is adsorbed. Each fragment is alone in its cell on a clean face, where a film that grows is crowded and rough. Energies are electronic, with no zero-point energy unless they say so. The slab is Al32Co32, with its lowest 32 atoms held, in a cell of 0.91 nm² by 22.5 Å, with a dipole correction. Its k-mesh is 2×2 shifted for structures and 3×3 shifted for energies, which are extrapolated from a Gaussian smearing of 0.2 eV. Each energy had a search for lower electronic states. rev-vdW-DF2's also tested for a magnet, and the other methods have spin only where it found one. Free molecules and solids were relaxed in rev-vdW-DF2 too, in cells and meshes of their own, and each method has one cutoff for them and the slab. Atoms count as bonded within 1.22 times the sum of their covalent radii plus 0.1 Å, and hollows of different stacking aren't told apart. Wavenumbers are with the slab held still, so by the reduced mass the stretch of a bond to one of its atoms is too low, by up to about half where that atom is much the lighter.", "search": "The learned potential PET-MAD relaxed 112 starts, which were made by docking it at random sites. It then tried 96 changes to the lowest. Another learned potential relaxed 144 more starts. DFT relaxed 2 of the proposed structures.", "known_errors": ["Against 9 binding energies of H, O and small molecules on Ru, Rh and Ir, derived from measurements, the mean absolute error was 0.33 eV (29% of the mean size) in rev-vdW-DF2, 0.49 (43%) in r²SCAN+rVV10, 0.33 (29%) in optB88-vdW and 0.29 (25%) in RPBE. In rev-vdW-DF2, all of them were too strong. RPBE's error is mostly that of NH₃ and two alkanes, which it binds too weakly or not at all. In rev-vdW-DF2, 7 differences between them of over 0.2 eV (0.61 on average) were 25% off, and 100% had the right sign. So rev-vdW-DF2 missed our pass mark (0.2 eV and 25%, with differences under 50% off and 85% right in sign). Trends between faces are barely tested. No measured case had a halogen, a precursor or a large ligand, or was on Mo or a compound.", "A random 75 early fragments were searched again, about three times as hard and from another seed. In rev-vdW-DF2 that found a state over 0.1 eV lower (3% of a mean formation energy) in 6 of them, by at most 0.8 eV. The larger ones among them had had about 50 to 65 starts on PET-MAD, where later ones have 112."], "first_starts_that_became_something_else_on_PET-MAD": {"cyclo[CCHCH2CHCH]* + H*": 2, "cyclo[CH(CH)CH2CHCH]*": 1, "cyclo[CCH2CHCHCH]* + H*": 1}, "adsorption_energy_eV": {"reaction": "CpH(g) → CpH*", "rev-vdW-DF2": -2.0, "r²SCAN+rVV10": -2.39, "optB88-vdW": -1.82, "RPBE": -0.71, "range": "1.68 eV, 97% of their mean size (0.57 eV without RPBE)", "signs": "agree"}, "formation_energy_eV": {"reaction": "5 CH4(g) → CpH* + 7 H2(g)", "rev-vdW-DF2": 4.0, "r²SCAN+rVV10": 4.37, "optB88-vdW": 4.16, "RPBE": 5.79, "range": "1.79 eV, 39% of their mean size (0.37 eV without RPBE)", "signs": "agree"}, "desorption": {"about": "Whole, by detailed balance with an ideal gas, assuming that every collision sticks with no barrier, on 15 sites a nm². It may react sooner. The adsorbate's atoms vibrate harmonically on a rigid slab, with imaginary modes and those under 50 cm⁻¹ raised to that, which understates the entropy of what is loosely bound.", "°C": [200, 300, 400], "rev-vdW-DF2_zero_point_change_on_adsorbing_eV": 0.03, "free_energy_of_adsorption_at_10_Pa_eV": {"rev-vdW-DF2": [-0.61, -0.33, -0.04], "r²SCAN+rVV10": [-1.0, -0.71, -0.43], "optB88-vdW": [-0.42, -0.14, 0.14], "RPBE": [0.69, 0.97, 1.25]}, "log10_rate_constant_per_s": {"rev-vdW-DF2": [-2.5, 1.1, 3.6], "r²SCAN+rVV10": [-6.6, -2.3, 0.7], "optB88-vdW": [-0.5, 2.7, 5.0], "RPBE": [11.3, 12.5, 13.3], "range": [17.9, 14.8, 12.6], "range_without_RPBE": [6.1, 5.0, 4.3]}}, "in_rev-vdW-DF2": {"bonded": "C to 1 Al and 1 Co (×2); C to 1 Co (×2)", "bonds_to_the_slab_Å": {"C1–Co(s)": [2.08], "C1–Al(s)": [2.46], "C3–Co(s)": [2.08], "C3–Al(s)": [2.46], "C5–Co(s)": [2.07], "C10–Co(s)": [2.07]}, "own_bonds_Å": {"C1–C3": 1.5, "C3–C5": 1.44, "C5–C7": 1.53, "C1–C10": 1.44, "C7–C10": 1.53}, "bader_charge_e": -0.79, "bader_charges_e": {"C1": -0.27, "C3": -0.27, "C5": -0.18, "C7": -0.02, "C10": -0.18}, "work_function_eV": {"clean": 5.0, "with_it": 4.13}, "d_band_centre_of_the_bonded_atoms_when_clean_eV": -0.72, "largest_move_of_a_slab_atom_Å": 0.19, "wavenumbers_cm-1": "121 121 137 271 338 345 460 566 702 711 828 840 857 894 905 937 962 977 1034 1043 1091 1190 1229 1245 1292 1335 1446 2831 2875 3025 3033 3047 3049", "poses_and_their_eV_above_it_on_the_structures_mesh": [["C to 1 Al and 1 Co (×2); C to 1 Co (×2)", 0.0], ["C to 1 Co; C to 1 Al and 1 Co; H to 1 Co", 0.69]], "structure_Å": "C1 0.00 0.00 1.82; H2 0.37 -0.92 2.27; C3 0.87 1.23 1.82; H4 1.86 1.19 2.28; C5 0.02 2.38 1.95; H6 0.41 3.28 2.44; C7 -1.35 1.88 2.42; H8 -1.37 1.89 3.53; H9 -2.22 2.50 2.12; C10 -1.37 0.42 1.96; H11 -2.09 -0.25 2.45; Al(s) 1.52 -0.16 -0.10; Co(s) -0.98 -0.07 -0.01; Co(s) 0.61 2.17 -0.02"}, "run_times": ["a search for a fragment's poses with the learned potential PET-MAD (75 atoms): 568 s on 16 vCPUs (AMD EPYC).", "relaxations with a learned potential, and not DFT (75 atoms): 18 s on one shared H100.", "rev-vdW-DF2 relaxation of a slab, 3 runs (64 to 75 atoms): 17 to 94 s each on 16 vCPUs (AMD EPYC).", "rev-vdW-DF2 single point on a slab, with a search for lower electronic states, 3 runs (64 to 75 atoms): 11 to 330 s each on 16 vCPUs (AMD EPYC).", "r²SCAN+rVV10 single point on a slab, with a search for lower electronic states, 2 runs (64 to 75 atoms): 62 to 128 s each on 16 vCPUs (AMD EPYC).", "optB88-vdW single point on a slab, with a search for lower electronic states, 2 runs (64 to 75 atoms): 23 to 56 s each on 16 vCPUs (AMD EPYC).", "RPBE single point on a slab, with a search for lower electronic states, 2 runs (64 to 75 atoms): 15 to 31 s each on 16 vCPUs (AMD EPYC).", "rev-vdW-DF2 force constants of an adsorbate by finite differences in the DFT code, 2 runs (75 atoms): 489 to 514 s each on 16 vCPUs (AMD EPYC)."]}